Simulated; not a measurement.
{"step": "Al(CH3)3* → Al(CH3)2* + CH3*", "covered_by": "CH3*, 8 in the cell, or 7.2 a nm²", "face": "Mo(321)", "about": "Part of a network of reactions for the thermal atomic layer deposition of Mo on itself. The slab was cut from the crystal at rev-vdW-DF2's lattice (a = 3.149 Å), and is 8.2 Å thick, with its lowest 45% of atoms held. It has narrow (110) terraces, between close-packed steps. In rev-vdW-DF2's tests of this slab with Cl, CO and an adatom, a finer k-mesh than the energies' moved an energy of adsorption by up to 0.02 eV (0.9%), a wider cell (where the site was the same) by 0.010 eV (0.5%), and more held layers by 0.007 eV (0.4%), where the percentages are of those energies' mean size.", "method": "Plane-wave PAW DFT in our DFT code. rev-vdW-DF2 made the structures and vibrations, from starts that learned potentials proposed, and r²SCAN+rVV10, optB88-vdW and RPBE are single points on those structures. optB88-vdW is close kin to rev-vdW-DF2, so their agreement shows little. RPBE has no dispersion, so it binds large fragments too weakly, to the slab and to each other. A star marks what is adsorbed. Energies are electronic, with no zero-point energy unless they say so. PET-MAD ran with D3 dispersion. The slab is Mo66, with its lowest 30 atoms held, in a cell of 1.11 nm² by 25 Å, with a dipole correction. Its k-mesh is 2×2 shifted for structures and 3×3 for energies, which are extrapolated from a Gaussian smearing of 0.2 eV. Each energy had a search for lower electronic states. rev-vdW-DF2's also tested for a magnet, and the other methods have spin only where it found one. In a bond or a structure the slab's atoms are marked (s) and the layer's (l), and z is from the slab's highest atom under the layer alone. Atoms count as bonded within 1.22 times the sum of their covalent radii plus 0.1 Å, and hollows of different stacking aren't told apart. Wavenumbers are with the slab held still, so by the reduced mass the stretch of a bond to one of its atoms is too low, by up to about half where that atom is much the lighter. The layer is held still too, so the stretch of a heavy atom's bond to one of its light atoms can be several times too low. The layer's copies are spectators, and whatever the equation names is added to them. Every structure has that same count, which stay whole on the slab but are arranged anew, and its energy is taken against the layer alone, as its own search arranged it, which needn't be the lowest way. What is added can squeeze the spectators into the rest of a small cell, which can cost more than on a wide face at this coverage. Only a metal atom that is added, bare or in a complex, may bond to spectators, and not if one of its ligands is their like. Any other bond to one counts as another species, and so as another step. Whether such a layer would form, or last at a process's temperature, isn't tested here. Each reactant and product is at its lowest found, in a cell of its own with the whole layer. But Al(CH3)3* was sought by landing the free molecule, so a lower form may lie behind a barrier. A path may pass through such a form, and the values still count from the given one.", "the_layer_alone_in_rev-vdW-DF2": {"copies_by_their_bonds": {"C to 2 Mo": 6, "C to 3 Mo": 2}}, "search": "The learned potential PET-MAD began 18 scans and 40 guesses with the bonds half made, tried tops in 96 further arrangements of the spectators, and refined the lowest. DFT tried 3 of its lowest paths, and a lower one may exist. Moves between sites, of the spectators too, are taken to be faster than the step.", "known_errors": ["Against 15 barriers of small molecules on Ru, Rh, Ir and NiAl, derived from measurements (three are those of functionals that match molecular beams, one of them RPBE), the mean absolute error was 0.41 eV (46% of the mean size) in rev-vdW-DF2, 0.50 (55%) in r²SCAN+rVV10, 0.35 (39%) in optB88-vdW and 0.16 (18%) in RPBE. On average rev-vdW-DF2 put the 7 from the gas 0.56 eV (77%) too low, the 5 splittings on the surface 0.29 eV (31%) too low and the 3 recombinations 0.28 eV (22%) too high. In rev-vdW-DF2, 29 differences between them of over 0.2 eV (0.87 on average) were 58% off, and 86% had the right sign. So rev-vdW-DF2 missed our pass mark (0.2 eV and 25%, with differences under 50% off and 85% right in sign). RPBE met it. Trends between faces are barely tested. No measured case had a halogen, a precursor or a large ligand, or was on Mo or a silicide.", "In all 26 whole reactions that were checked against tabulated enthalpies (of metal halides, carbonyls and RuO₄), all four methods put the way from the gaseous precursor to the film too far uphill, by a mean 1.6 to 1.9 eV a molecule (47% to 57% of the mean size). Their spread doesn't show this error, and how it's shared among the steps is unknown.", "That check is of clean faces. Among spectators only two values were checked, water's binding among O on Ru and CO's barrier to burning among O on Rh (with 0.44 of a layer, against the measured 0.5), and the mean absolute error was 0.18 eV (20% of the mean size) in rev-vdW-DF2, 0.33 (37%) in r²SCAN+rVV10, 0.18 (21%) in optB88-vdW and 0.27 (30%) in RPBE. These are too few for a pass.", "A lower arrangement may exist. A fragment that is no step's reactant has seldom had such a start.", "Of 161 random states and tops on covered faces, a search twice as long from another seed found one lower by over 0.1 eV for 29 (18%), by 1.12 eV at most, and only a higher one for 25. It found one for 1 of the 2 that had none.", "In 14 random cases with no spin in the narrower cells, VASP's r²SCAN+rVV10 gave the saddles' heights over their two ends within 0.008 eV of this program's on average (1.0% of their mean size), and 0.04 eV at worst."], "outcome": "The top is a saddle that was converged on DFT's forces, with a negative curvature along its mode. DFT relaxations from its two sides gave the structures before and after it. Those could stop at 0.05 eV/Å, so either may be a shelf and no true minimum. The Al–C distance is already 2.73 Å in the minimum before this saddle, which is past what counts as a bond. DFT also followed that first stretch, and its top lies 0.18 eV lower in rev-vdW-DF2.", "top_above_the_reactants_eV": {"covered": {"rev-vdW-DF2": 0.79, "r²SCAN+rVV10": 0.71, "optB88-vdW": 1.01, "RPBE": 2.0, "range": "1.29 eV, 114% of their mean size (0.30 eV without RPBE)"}, "clean": {"rev-vdW-DF2": 0.01, "r²SCAN+rVV10": -0.02, "optB88-vdW": 0.04, "RPBE": 0.11}}, "top_above_the_free_molecule_eV": {"covered": {"rev-vdW-DF2": 0.17, "r²SCAN+rVV10": 0.01, "optB88-vdW": 0.25, "RPBE": 2.18, "range": "2.17 eV, 333% of their mean size (0.24 eV without RPBE)", "signs": "too near zero to tell"}, "clean": {"rev-vdW-DF2": -2.46, "r²SCAN+rVV10": -2.86, "optB88-vdW": -2.33, "RPBE": -1.18}}, "rise_of_the_top_from_the_clean_face_eV": {"rev-vdW-DF2": 2.63, "r²SCAN+rVV10": 2.88, "optB88-vdW": 2.58, "RPBE": 3.36, "range": "0.78 eV, 27% of their mean size (0.30 eV without RPBE)", "signs": "agree"}, "entrance": "PET-MAD pressed the molecule through the layer onto the slab and lifted it off in several ways, and DFT relaxed only the highest point of the lowest one or two, with the height of its centre held and springs that keep its bonds from stretching far, which can raise it. A point whose layer then moved by over 0.8 Å is passed over, so the easiest way in may be lower. It lay 4.9 Å from the slab, and at -0.19 eV against the free molecule in rev-vdW-DF2. So no clear barrier over the gas was seen, but the potential may hide one further in.", "rates": {"about": "By transition-state theory, at kT/h over the highest in free energy of the top and the two sides, with no tunnelling, diffusion or count of equivalent paths. Where two fragments meet, a constant is per site, and is to be multiplied by both coverages. The adsorbate's atoms vibrate harmonically on a rigid slab, with imaginary modes and those under 50 cm⁻¹ raised to that, which understates the entropy of what is loosely bound. They leave out the layer's own vibrations and the entropy of its arrangements. The products apart have no energy here, so no rise to them is counted.", "°C": [200, 300, 400], "forward": {"rev-vdW-DF2_zero_point_change_to_the_top_eV": 0.03, "rev-vdW-DF2_prefactor_over_the_top_at_300_°C_per_s": "5.5e+09", "log10_rate_constant_per_s": {"rev-vdW-DF2": [1.1, 2.6, 3.6], "r²SCAN+rVV10": [1.9, 3.2, 4.1], "optB88-vdW": [-1.3, 0.6, 1.9], "RPBE": [-11.8, -8.1, -5.5], "range": [13.7, 11.3, 9.6], "range_without_RPBE": [3.2, 2.6, 2.2]}}, "from_the_gas": {"about": "Of an ideal gas that is trapped at every collision, and then either leaves or takes this step, on 15 sites a nm². It assumes a free way to where the path begins, which may be a ready hole in the layer, so the real chance may be orders of magnitude lower.", "collisions_per_site_and_s_at_10_Pa": [9500.0, 8600.0, 8000.0], "log10_chance_per_collision_if_the_way_in_is_free": {"rev-vdW-DF2": [-9.9, -9.4, -9.0], "r²SCAN+rVV10": [-8.2, -8.0, -7.8], "optB88-vdW": [-10.7, -10.1, -9.6], "RPBE": [-31.3, -27.1, -24.1], "range": [23.1, 19.1, 16.3], "range_without_RPBE": [2.5, 2.1, 1.8]}}}, "in_rev-vdW-DF2": {"apart": {"Al(CH3)3*": "it lies clear of the slab", "CH3*": "C to 2 Mo"}, "along_the_path": {"before": {"eV_against_the_top_on_the_structures_mesh": -0.27, "parting_Al1–C2_Å": 2.73, "bonded": "Al to 4 Mo; C to 2 Mo; C to 1 Mo"}, "top": {"eV_against_the_top_on_the_structures_mesh": 0.0, "parting_Al1–C2_Å": 3.25, "bonded": "Al to 5 Mo; C to 2 Mo; H to 1 Mo; C to 1 Mo"}, "after": {"eV_against_the_top_on_the_structures_mesh": -0.23, "parting_Al1–C2_Å": 3.56, "bonded": "Al to 5 Mo; C to 2 Mo; C to 1 Mo"}}, "at_the_top": {"bonds_to_the_slab_Å": {"Al1–Mo(s)": [2.69, 2.82, 2.83, 3.2, 3.27], "C2–Mo(s)": [2.22, 2.46], "H4–Mo(s)": [2.1], "C6–Mo(s)": [2.62]}, "own_bonds_Å": {"Al1–C6": 2.06, "Al1–C10": 2.0}, "bader_charge_e": -0.37, "bader_charges_e": {"Al1": 1.54, "C2": -0.46, "C6": -0.72, "C10": -0.67}, "work_function_eV": {"the_layer_alone": 3.82, "with_it": 3.97}, "wavenumbers_cm-1": "96 115 142 166 178 195 210 229 260 272 278 379 457 501 530 545 562 595 606 637 677 1148 1193 1222 1328 1331 1391 1399 1400 1422 2734 2923 2933 2936 2978 2990 3021 3028 3029", "to_the_nearest_spectators_Å": ["H5–H(l) 1.92", "H4–C(l) 1.92", "H8–H(l) 2.05"], "structure_Å": "Al1 0.00 0.00 0.95; C2 -2.22 -2.17 1.90; H3 -1.89 -1.43 2.64; H4 -1.54 -3.03 2.05; H5 -3.16 -2.61 2.26; C6 1.85 -0.58 1.65; H7 1.80 -1.64 1.90; H8 2.86 -0.45 1.19; H9 1.91 0.01 2.59; C10 -0.82 0.82 2.58; H11 -0.79 0.12 3.44; H12 -0.24 1.70 2.88; H13 -1.86 1.15 2.44; Mo(s) -0.82 -0.37 -1.58; Mo(s) 2.19 0.26 -0.81; Mo(s) 0.20 2.10 -0.94; Mo(s) -2.85 -1.13 0.05; Mo(s) -0.80 -3.05 0.09; H(l) -3.32 -4.44 1.69; C(l) 0.18 -3.88 1.98; H(l) 3.80 -2.27 1.00"}}, "notes": ["Al(CH3)3* is bound differently on the clean face (Al to 4 Mo; C to 1 Mo (×2)), so the two faces' values are of unlike states.", "The clean face's top is no saddle.", "In RPBE the reactant lies above the free molecule at this structure, so barriers and rates from that state mean little there."], "doubts": ["Some of these results are doubtful; see the notes after them."], "notes_on_the_results": {"doubts": ["On PET-MAD 7 of 56 starts of Al(CH3)3* broke up, so it may split where it reaches the slab, as most of those starts put it in a ready hole in the layer. Its state is only the lowest that stayed whole.", "In rev-vdW-DF2 1 of 5 starts of Al(CH3)3* on the clean face didn't stay as they were. The lowest of those became Al(CH3)2* + CH3*, 0.77 eV below the given state, which may be short-lived.", "On a rigid slab the saddle has no imaginary mode, so its lowest one is left out of the rates."]}, "run_times": ["a search for a fragment's layers with the learned potential PET-MAD (138 atoms): 4,027 s on 16 vCPUs (AMD EPYC).", "anneals by molecular dynamics, and relaxations with a learned potential, and not DFT (98 atoms): 57 s on one shared H100.", "relaxations with a learned potential, and not DFT (98 atoms): 3 s on one shared H100.", "rev-vdW-DF2 relaxation of a slab in our DFT code, 5 runs (98 atoms): 101 to 208 s each on 16 vCPUs (AMD EPYC).", "rev-vdW-DF2 single point on a slab in our DFT code, with a search for lower electronic states, 3 runs (98 to 111 atoms): 35 to 423 s each on 16 vCPUs (AMD EPYC).", "a search for a fragment's poses with the learned potential PET-MAD (79 atoms): 690 s on 16 vCPUs (AMD EPYC).", "a search for a step's saddles with the learned potential PET-MAD, 2 runs (79 to 111 atoms): 832 to 2,194 s each on 16 vCPUs (Intel Xeon).", "a search for a fragment's poses among spectators with the learned potential PET-MAD (111 atoms): 999 s on 16 vCPUs (AMD EPYC).", "rev-vdW-DF2 search for a saddle and its ends in our DFT code, with the learned potential PET-MAD choosing the steps, 2 runs (111 atoms): 1,177 to 1,475 s each on 16 vCPUs (AMD EPYC, Intel Xeon).", "r²SCAN+rVV10 single point on a slab in our DFT code, with a search for lower electronic states, 2 runs (98 to 111 atoms): 164 to 221 s each on 16 vCPUs (AMD EPYC).", "optB88-vdW single point on a slab in our DFT code, with a search for lower electronic states, 2 runs (98 to 111 atoms): 80 to 98 s each on 16 vCPUs (AMD EPYC, Intel Xeon).", "RPBE single point on a slab in our DFT code, with a search for lower electronic states, 2 runs (98 to 111 atoms): 73 to 78 s each on 16 vCPUs (AMD EPYC, Intel Xeon).", "rev-vdW-DF2 force constants of an adsorbate by finite differences in our DFT code, 3 runs (111 atoms): 409 to 525 s each on 16 vCPUs (AMD EPYC)."]}